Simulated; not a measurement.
{"formula": "SbOBr", "space_group": "C2/m", "property": "spin–orbit splittings at the band edges", "method": {"name": "r²SCAN with spin–orbit coupling", "program": "dft", "known_error": "In our tests on 11 semiconductors with no atom heavier than tellurium, r²SCAN's split-off energies were typically 5% under the measured ones (in Carrier and Wei, arXiv:cond-mat/0403409), while its gaps are usually too narrow, and its spin splittings have had only one test against measurement (Sakano et al., arXiv:1205.3005)."}, "notes": ["The bands, and so the gap, were made self-consistent with spin–orbit coupling, with no atom moved.", "The crystal has an inversion, which with time reversal keeps every level twofold, so no band's spins are split.", "Coordinates of k are in the reciprocal axes of the conventional cell.", "The remaining notes are on the crystal's structure and ground state.", "The gap in r²SCAN+rVV10 is typically 20 to 30% too narrow, by our tests."], "structure": {"cell": {"a": 11.114, "b": 4.126, "c": 6.519, "beta": 108.6}, "sites": [["Sb", "4i", 0.1892, 0, 0.288], ["O", "4i", 0.2661, 0, 0.6112], ["Br", "4i", 0.3991, 0, 0.1905]], "relaxed_in": "r²SCAN+rVV10", "starting_structure": "a calculated one from the Alexandria database"}, "values": {"r²SCAN_gap_without_the_coupling_eV": 2.51, "r²SCAN_gap_with_the_coupling_eV": 2.48, "valence_top_at": "zone-boundary point k = (1, 0, −0.5)", "conduction_bottom_at": "zone-boundary point k = (1, 0, −0.5)", "valence_spin_splitting_meV": 0, "valence_spin_splitting_coefficient_α_eV_Å": 0, "conduction_spin_splitting_meV": 0, "conduction_spin_splitting_coefficient_α_eV_Å": 0}, "ground_state": {"method": "r²SCAN+rVV10", "program": "dft", "energy_above_hull_meV_per_atom": 7, "magnetic_order": "none"}, "notes_on_the_results": {"notes": ["Without the coupling, neither edge is a threefold level that lies clear of the other bands, so no split-off energy is given.", "The remaining notes are on the crystal's structure and ground state.", "The crystal's relaxation began in space group P-1 with 6 atoms in the primitive cell, and ended within 0.03 Å of the higher symmetry of space group C2/m.", "The crystal lies 7 meV per atom above another structure of this formula, one from the Materials Project in space group P2_1/c, whose strongest bonds, judged by their lengths, form a three-dimensional network."]}, "run_times": {"this_property": ["r²SCAN single point, 2 runs (6 atoms): 9 s (72 k-points) and 12 s (288 k-points) on 4 vCPUs (Intel Xeon).", "r²SCAN single point with band energies, 2 runs (6 atoms, 72 k-points): 5 s (bands at 21 k-points) and 15 s (bands at 137 k-points) on 4 vCPUs (Intel Xeon).", "r²SCAN+SOC single point with band energies (6 atoms, 72 k-points, with a search for the band edges over many further k-points): 5 s on 16 vCPUs (AMD EPYC).", "Together these used 4.1 vCPU-minutes."]}}